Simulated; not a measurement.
{"material": "ScNiGa₂ on AlN(0001)", "family": "contacts to nitride semiconductors", "design": {"semiconductor": "AlN", "face": "(0001)", "contact": "ScNiGa2"}, "name": "ScNiGa₂ on AlN(0001)", "semiconductor": "AlN", "semiconductor_face": "(0001)", "contact": "ScNiGa2", "contact_structure": "relaxed from COD 1522446", "contact_space_group": "Cmcm", "spin": "none, so any magnetic order is left out", "terminating_element": null, "segregated_element": null, "method": "Periodic cells of alternating semiconductor and contact, each with two interfaces and its own orientation of the contact, which takes the strain. The learned potential PET-MAD chose each cell's endings and arrangement. Our DFT code then relaxed all but the semiconductor's middle in r²SCAN (PAW, 480 eV). A barrier joins r²SCAN's Fermi level to the bulk's HSE06 band edges through the electrostatic potential in that middle, with spin–orbit coupling in the valence edge. It is the named face's, and the interface energy is the mean of that face's and the opposite one's. The interface energy is against the bulk semiconductor and the strained contact, whose strain energy is the learned potential's, at the chemical potentials given, and against the pure element for any added atoms. A relaxation has settled once its forces are under 0.12 eV/Å and the next step promises under 0.03 eV, or once they are under 0.35 eV/Å and two steps have gained under 0.03 eV.", "check_against_measurements": {"summary": "This method failed its comparison with measurements on such contacts. Against published electron barriers of 13 contacts on GaN and AlN, it was 1.16 eV off (root mean square), though studies of n-type and p-type layers differ by more than that among themselves. Within one study, the difference between two contacts was 1.00 eV off, which is worse than the 0.42 eV of predicting none. AlGaN₂, BN, most compounds and interface energies are unchecked. That comparison came before the search was made to favour stoichiometric faces, and a rerun of most of its cases was still worse than predicting none. The calculated gaps of GaN and AlN are 3.15 and 5.61 eV, against a measured 3.43 (Liu et al., MRS Proceedings) and 6.02 (Physical Review B 82, 075208, 2010). So these values are this method's, and aren't known to be a real contact's.", "properties": {}}, "notes": ["with one cell, the barrier is that of the arrangement found, and another search could give a different one", "on this polar face the barrier is rough, as the potential's slope in the semiconductor's middle is followed in a straight line to the face", "every interface is clean and at 0 K; the search lets the outer 3 to 4 Å of each crystal mix, which for a reactive metal can take up most or all of the contact, as that may be only 11 Å thick", "the search is short and can miss the lowest arrangement, and the barriers have no image lowering or band bending", "the k-mesh is shifted to leave out the zone's centre, so states at a band's very edge aren't sampled; a negative barrier means that the Fermi level lies in the band, and its size is rough", "VASP supplied the band edges' small steps from the k-mesh to the true extrema, and the spin–orbit shift", "the search could add or remove outer atoms, so the element that meets the contact needn't be the one that usually ends this face"], "caution": "Some of these results are doubtful; see the notes after them.", "electron_barrier_eV": 3.2, "hole_barrier_eV": 2.41, "hse06_band_gap_eV": 5.61, "interface_energy_J_per_m2": 0.96, "values_are": "means over the cells", "cells_without_a_result": 0, "barrier_standard_error_eV": 0.27, "barrier_standard_error_is": "from the 0.27 eV by which such a contact's cells usually scatter", "chemical_potentials_against_the_elements_eV": {"Al": -1.63, "N": -1.63, "Sc": -0.93, "Ni": -0.93, "Ga": -0.46}, "cells": [{"contact_face": "(110)", "contact_strains_percent": [4.2, -3.1], "area_angstrom2": 33.4, "formula": "Al33Ga13N36Ni6Sc9", "electron_barrier_eV": 3.2, "hole_barrier_eV": 2.41, "interface_energy_J_per_m2": 0.96, "rough_electron_barrier_at_the_opposite_face_eV": 2.97, "k_mesh": [6, 4, 1], "largest_force_eV_per_angstrom": 0.111, "relaxation_settled": true, "thickest_mixed_layer_angstrom": 0.4, "contact_atoms": 28, "contact_atoms_over_3.6_angstrom_from_the_semiconductors": 17, "structure_from_the_learned_potential": {"lattice_angstrom": [[0.0, 5.38, 0.0], [-6.212, 0.0, 0.0], [-2.838, -0.437, 35.244]], "species": ["Ni", "Ga", "Ga", "Ga", "Ga", "Ni", "Sc", "Sc", "N", "N", "N", "N", "Sc", "Al", "Al", "Al", "N", "N", "N", "N", "Al", "Al", "Al", "Al", "N", "N", "N", "N", "Al", "Al", "Al", "Al", "N", "N", "N", "N", "Al", "Al", "Al", "Al", "N", "N", "N", "N", "Al", "Al", "Al", "Al", "N", "N", "N", "N", "Al", "Al", "Al", "Al", "N", "N", "N", "N", "Al", "Al", "Al", "Al", "N", "N", "N", "N", "Al", "Al", "Al", "Al", "N", "N", "N", "N", "Al", "Al", "Sc", "Sc", "Ga", "Ni", "Ga", "Ga", "Ga", "Ga", "Ni", "Sc", "Sc", "Ni", "Ga", "Ga", "Ga", "Ga", "Ni", "Sc", "Sc"], "cartesian_positions_angstrom": [[-5.727, 1.024, -15.32], [-3.891, 4.954, -14.647], [-1.226, 4.868, -14.54], [-4.463, 2.571, -13.969], [-0.664, 2.425, -13.626], [-2.607, 1.1, -13.329], [-2.827, 3.552, -11.931], [-4.855, 0.786, -11.972], [-4.515, 2.669, -10.55], [-3.155, 5.364, -10.467], [-6.138, 5.336, -10.394], [-1.743, 2.852, -10.331], [-0.057, 1.908, -9.733], [-1.524, 4.585, -9.71], [-4.651, 4.41, -9.713], [-3.111, 1.761, -9.705], [-4.651, 4.456, -7.823], [-1.547, 4.509, -7.817], [-3.114, 1.776, -7.812], [-0.003, 1.804, -7.676], [-3.106, 5.373, -7.178], [-6.203, -0.002, -7.165], [-1.568, 2.704, -7.163], [-4.653, 2.682, -7.142], [-3.108, 5.378, -5.295], [-4.648, 2.692, -5.269], [0.004, -0.013, -5.28], [-1.567, 2.697, -5.281], [-4.656, 4.482, -4.664], [-0.003, 1.792, -4.684], [-1.554, 4.484, -4.669], [-3.105, 1.79, -4.665], [-4.659, 4.483, -2.781], [0.0, 1.793, -2.781], [-1.553, 4.483, -2.781], [-3.106, 1.793, -2.781], [-3.106, 5.38, -2.193], [-4.659, 2.69, -2.193], [0.0, 0.0, -2.193], [-1.553, 2.69, -2.193], [-3.106, 5.38, -0.294], [-4.659, 2.69, -0.294], [0.0, 0.0, -0.294], [-1.553, 2.69, -0.294], [-4.659, 4.483, 0.294], [0.0, 1.793, 0.294], [-1.553, 4.483, 0.294], [-3.106, 1.793, 0.294], [-4.659, 4.483, 2.193], [0.0, 1.793, 2.193], [-1.553, 4.483, 2.193], [-3.106, 1.793, 2.193], [-3.106, 5.38, 2.781], [-4.659, 2.69, 2.781], [0.0, 0.0, 2.781], [-1.553, 2.69, 2.781], [-3.106, 5.379, 4.682], [-4.657, 2.692, 4.696], [-0.002, 0.0, 4.689], [-1.551, 2.69, 4.678], [-4.658, 4.49, 5.272], [-0.005, 1.795, 5.267], [-1.557, 4.479, 5.264], [-3.097, 1.79, 5.264], [-3.081, 1.786, 7.167], [-1.563, 4.48, 7.168], [-0.01, 1.799, 7.18], [-4.659, 4.493, 7.189], [-4.644, 2.674, 7.705], [-0.027, 0.002, 7.749], [-3.091, 0.005, 7.769], [-1.552, 2.706, 7.791], [-4.564, 2.705, 9.582], [-0.024, 5.325, 9.638], [-1.598, 2.698, 9.71], [-3.156, 0.038, 9.702], [-4.683, 4.463, 10.062], [-3.115, 1.803, 10.283], [-6.155, 1.8, 10.477], [-1.585, 4.494, 10.701], [-5.305, 3.855, 12.578], [-2.336, 2.426, 12.713], [-4.181, 1.058, 12.978], [-0.482, 1.038, 13.21], [-1.038, 3.948, 14.185], [-3.479, 4.027, 14.251], [-5.344, 2.513, 14.715], [-2.332, 1.374, 15.242], [-5.406, 5.401, 15.744], [-2.263, 4.265, 16.315], [-0.424, 2.788, 16.825], [-4.143, 2.802, 16.834], [-1.009, 0.316, 17.89], [-3.544, 0.312, 17.841], [-5.375, 4.23, 18.453], [-2.299, 3.14, 18.877], [-5.322, 1.697, 19.458]]}, "structure_relaxed_in_r2scan": {"lattice_angstrom": [[0.0, 5.38, 0.0], [-6.212, 0.0, 0.0], [-2.315, 0.139, 34.922]], "species": ["Ni", "Ga", "Ga", "Ga", "Ga", "Ni", "Sc", "Sc", "N", "N", "N", "N", "Sc", "Al", "Al", "Al", "N", "N", "N", "N", "Al", "Al", "Al", "Al", "N", "N", "N", "N", "Al", "Al", "Al", "Al", "N", "N", "N", "N", "Al", "Al", "Al", "Al", "N", "N", "N", "N", "Al", "Al", "Al", "Al", "N", "N", "N", "N", "Al", "Al", "Al", "Al", "N", "N", "N", "N", "Al", "Al", "Al", "Al", "N", "N", "N", "N", "Al", "Al", "Al", "Al", "N", "N", "N", "N", "Al", "Al", "Sc", "Sc", "Ga", "Ni", "Ga", "Ga", "Ga", "Ga", "Ni", "Sc", "Sc", "Ni", "Ga", "Ga", "Ga", "Ga", "Ni", "Sc", "Sc"], "cartesian_positions_angstrom": [[-6.161, 0.362, -15.028], [-4.328, 4.327, -14.335], [-1.796, 4.329, -14.349], [-4.959, 1.731, -13.36], [-1.175, 1.729, -13.356], [-3.067, 0.373, -12.681], [-3.072, 3.302, -11.848], [-6.171, -0.843, -12.234], [-4.466, 2.849, -10.357], [-3.08, 5.428, -10.334], [-6.186, 5.203, -10.298], [-1.696, 2.848, -10.346], [0.025, 1.844, -9.992], [-1.574, 4.548, -9.626], [-4.586, 4.546, -9.627], [-3.083, 1.778, -9.65], [-4.632, 4.518, -7.744], [-1.546, 4.519, -7.743], [-3.09, 1.811, -7.764], [0.016, 1.823, -7.788], [-3.09, 5.407, -7.14], [-6.195, 0.045, -7.183], [-1.524, 2.711, -7.186], [-4.656, 2.711, -7.185], [-3.097, 5.398, -5.255], [-4.649, 2.706, -5.277], [0.009, 0.016, -5.275], [-1.545, 2.706, -5.277], [-4.654, 4.496, -4.682], [0.008, 1.807, -4.687], [-1.542, 4.496, -4.682], [-3.098, 1.813, -4.679], [-4.659, 4.483, -2.781], [0.0, 1.793, -2.781], [-1.553, 4.483, -2.781], [-3.106, 1.793, -2.781], [-3.106, 5.38, -2.193], [-4.659, 2.69, -2.193], [0.0, 0.0, -2.193], [-1.553, 2.69, -2.193], [-3.106, 5.38, -0.294], [-4.659, 2.69, -0.294], [0.0, 0.0, -0.294], [-1.553, 2.69, -0.294], [-4.659, 4.483, 0.294], [0.0, 1.793, 0.294], [-1.553, 4.483, 0.294], [-3.106, 1.793, 0.294], [-4.659, 4.483, 2.193], [0.0, 1.793, 2.193], [-1.553, 4.483, 2.193], [-3.106, 1.793, 2.193], [-3.106, 5.38, 2.781], [-4.659, 2.69, 2.781], [0.0, 0.0, 2.781], [-1.553, 2.69, 2.781], [-3.11, 5.377, 4.673], [-4.661, 2.688, 4.688], [-0.007, -0.0, 4.682], [-1.555, 2.69, 4.674], [-4.662, 4.488, 5.273], [-0.01, 1.793, 5.276], [-1.563, 4.479, 5.275], [-3.1, 1.785, 5.269], [-3.091, 1.776, 7.161], [-1.575, 4.476, 7.172], [-0.015, 1.795, 7.179], [-4.666, 4.49, 7.171], [-4.647, 2.677, 7.711], [-0.028, -0.005, 7.76], [-3.11, -0.003, 7.793], [-1.565, 2.698, 7.798], [-4.555, 2.711, 9.565], [-0.019, 5.318, 9.634], [-1.608, 2.689, 9.701], [-3.183, 0.028, 9.718], [-4.703, 4.441, 10.137], [-3.124, 1.798, 10.297], [-6.143, 1.807, 10.464], [-1.581, 4.497, 10.684], [-5.49, 3.731, 12.554], [-2.103, 2.415, 12.685], [-4.071, 1.182, 12.963], [-0.355, 0.966, 13.209], [-1.044, 3.956, 14.283], [-3.48, 3.989, 14.061], [-5.32, 2.516, 14.742], [-2.304, 1.361, 15.246], [-5.33, 5.357, 15.735], [-2.325, 4.248, 16.295], [-0.428, 2.785, 16.829], [-4.144, 2.762, 16.861], [-1.0, 0.313, 17.829], [-3.555, 0.31, 17.861], [-5.398, 4.207, 18.461], [-2.269, 3.075, 18.937], [-5.383, 1.679, 19.536]]}}], "notes_on_the_results": {"known_limit": "This design's search didn't favour stoichiometric faces.", "notes": ["in cell 1 the two interfaces together hold much more N than the semiconductor's formula gives, as the search could add and remove atoms; a real contact with less N to draw on could have another barrier", "the chemical potentials given are in the middle of the range that the two crystals allow; the search could add or remove atoms at those, as if from a reservoir, and the interface energy includes what that gained; had the two crystals been their only source, with pure elements left over, the same cells would give about 3.4 J/m², or less if those elements reacted in turn"]}, "run_times": ["structure search with the learned potential PET-MAD (97 atoms): 586 s on 16 vCPUs (AMD EPYC).", "r²SCAN relaxation in our DFT code (97 atoms): 194 s on 16 vCPUs (AMD EPYC).", "r²SCAN single point in our DFT code (97 atoms): 170 s on 16 vCPUs (AMD EPYC)."]}